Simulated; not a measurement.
{"formula": "KAsP2S6", "space_group": "P2_1", "property": "electric field gradients and quadrupole couplings", "method": {"name": "r²SCAN+rVV10", "program": "dft", "known_error": "In our tests on 74 crystals, 83 quadrupole couplings of various elements lay typically 10% from the measured ones, and within 25% four times in five, though small ones can be far off."}, "notes": ["The gradients are for atoms at rest. Vzz is the tensor's principal value of largest size. A coupling is the size of eQVzz/h, for the isotope's tabulated quadrupole moment Q (Stone, IAEA, INDC(NDS)-0833, 2021). A site's number counts its element's sites in the structure's order.", "The remaining notes are on the crystal's structure and ground state.", "The gap in r²SCAN+rVV10 is typically 20 to 30% too narrow, by our tests."], "caution": "Some of these results are doubtful; see the notes after them.", "values": {"sites": {"K": {"Vzz_1e21_V_per_m2": -0.63, "asymmetry": 0.94, "isotope": "39K", "quadrupole_coupling_size_MHz": 0.912, "highest_NQR_line_MHz": 0.519}, "As": {"Vzz_1e21_V_per_m2": -13.6, "asymmetry": 0.06, "Vzz_axis": "at 50° to its shortest bond (to S)", "isotope": "75As", "quadrupole_coupling_size_MHz": 103, "highest_NQR_line_MHz": 51.3}, "P1": {"Vzz_1e21_V_per_m2": -3.84, "asymmetry": 0.75}, "P2": {"Vzz_1e21_V_per_m2": 3.05, "asymmetry": 1.0}, "S1": {"Vzz_1e21_V_per_m2": 18.8, "asymmetry": 0.25, "isotope": "33S", "quadrupole_coupling_size_MHz": 31.6, "highest_NQR_line_MHz": 16.0}, "S2": {"Vzz_1e21_V_per_m2": 17.0, "asymmetry": 0.3, "isotope": "33S", "quadrupole_coupling_size_MHz": 28.6, "highest_NQR_line_MHz": 14.5}, "S3": {"Vzz_1e21_V_per_m2": -20.8, "asymmetry": 0.53, "isotope": "33S", "quadrupole_coupling_size_MHz": 34.9, "highest_NQR_line_MHz": 18.2}, "S4": {"Vzz_1e21_V_per_m2": 18.5, "asymmetry": 0.13, "isotope": "33S", "quadrupole_coupling_size_MHz": 31.0, "highest_NQR_line_MHz": 15.6}, "S5": {"Vzz_1e21_V_per_m2": -18.1, "asymmetry": 0.76, "isotope": "33S", "quadrupole_coupling_size_MHz": 30.4, "highest_NQR_line_MHz": 16.6}, "S6": {"Vzz_1e21_V_per_m2": -19.0, "asymmetry": 0.42, "isotope": "33S", "quadrupole_coupling_size_MHz": 31.8, "highest_NQR_line_MHz": 16.4}}}, "structure": {"cell": {"a": 6.462, "b": 7.776, "c": 9.672, "beta": 92.86}, "sites": [["K", "2a", 0.1819, 0, 0.0127], ["As", "2a", 0.3536, 0.3284, 0.4839], ["P", "2a", 0.1849, 0.705, 0.3288], ["P", "2a", 0.2993, 0.494, 0.1953], ["S", "2a", 0.0816, 0.2898, 0.7536], ["S", "2a", 0.0945, 0.3068, 0.2226], ["S", "2a", 0.1702, 0.5827, 0.521], ["S", "2a", 0.3418, 0.5872, 0.0101], ["S", "2a", 0.396, 0.9067, 0.3382], ["S", "2a", 0.4344, 0.9336, 0.6834]], "relaxed_in": "r²SCAN+rVV10", "starting_structure": "a guess, made by putting other elements into another crystal's structure, and relaxing or resizing it with learned potentials"}, "ground_state": {"method": "r²SCAN+rVV10", "program": "dft", "energy_above_hull_meV_per_atom": 0, "magnetic_order": "none"}, "notes_on_the_results": {"notes": ["Among the atoms of As, Vzz lies along 2 different directions.", "By Löwdin's projections, As's p orbital along the axis of Vzz holds 1.01 electrons, and the two across it 0.80 each on average. These counts move charge from anions to cations, so they compare only between sites with like neighbours, and to about 0.03 electron. In our tests such counts followed large changes of a gradient, but not always those of about 10%.", "Where the asymmetry is near 1, Vzz's sign and axis say little."]}, "run_times": {"this_property": ["r²SCAN+rVV10 single point with electric field gradients (20 atoms, 80 k-points): 25 s on 16 vCPUs (Intel Xeon).", "r²SCAN+rVV10 single point (20 atoms, 80 k-points): 26 s on 16 vCPUs (Intel Xeon).", "Together these used 14 vCPU-minutes."]}}